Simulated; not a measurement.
{"formula": "Cu2HgSiTeS3", "space_group": "Cm", "property": "point defect", "of": {"defect": "La on Hg's site"}, "method": {"name": "HSE06 supercell at one k-point, with the atoms held where r²SCAN left them after a search in PBEsol, and corrected for its size", "program": "VASP 6.6.1, with our DFT code for the band gap and the permittivities, and pydefect 0.10.1 for the correction"}, "notes": ["Charges from +1 to −1 were calculated, in a supercell of 48 atoms whose images lie 10.3 Å apart. There, at one mean-value k-point, away from Γ, VASP relaxed eleven defect structures with PBEsol, and then, with r²SCAN, the best at each charge that the defect held. A relaxation stops, often at its first step in the second functional, once it is predicted to gain under 4 meV more in the first or 8 meV in the second, and that gain is counted. One that runs out of steps may have up to 50 meV left. The size correction (after Kumagai and Oba) uses a static permittivity of 12 to 21 by axis.", "Where La has a partly filled d or f shell, its levels are less sure, since its structures and spins come from semilocal functionals, and a hybrid too can misplace such a shell.", "Only the nearest neighbours are listed, so longer bonds may be left out.", "A shallow level's depth isn't the hybrid's own, since the model takes its mass and permittivity from the study in r²SCAN.", "The remaining notes are on the crystal's structure and ground state.", "r²SCAN puts Cu's and Ag's filled d levels too high, so such a compound's gap is typically 0.6 to 1.1 eV too narrow, and can close."], "values": {"host_band_gap_eV": 1.21, "stable_charges": [1, 0], "transition_levels": [{"charges": "+1/0", "above_valence_band_eV": 1.2, "below_conduction_band_eV": 0.01, "kind": "shallow donor"}]}, "structure": {"cell": {"a": 8.026, "b": 7.975, "c": 6.559, "beta": 125.86}, "sites": [["Cu", "4b", 0, 0.2242, 0], ["Hg", "2a", 0.4974, 0, 0.4831], ["Si", "2a", 0.9566, 0, 0.454], ["Te", "2a", 0.341, 0, 0.7563], ["S", "2a", 0.8876, 0, 0.7272], ["S", "4b", 0.348, 0.2834, 0.2122]], "relaxed_in": "r²SCAN", "starting_structure": "a calculated one from the Open Quantum Materials Database"}, "ground_state": {"method": "r²SCAN", "program": "our DFT code", "energy_above_hull_meV_per_atom": 91, "magnetic_order": "none"}, "notes_on_the_results": {"notes": ["VASP then ran HSE06 on two of the defect's structures and on the perfect cell, with the atoms held. Those are the states that were stable in r²SCAN or might become so, with any other spin that lay lowest in PBEsol but that neither of the two could hold, and the hybrid hasn't tested any other charge. The valence-band top is the perfect cell's highest level, moved by r²SCAN's step from its k-point to the true top, and the gap of 1.2 eV is HSE06's by our DFT code. These values leave out spin–orbit coupling, which hardly changes the ground state's gap.", "As the Fermi level rises through the gap, the defect's charge goes from +1 to 0. (+1/0) is shallow: no deeper state of its electron was found, and a hydrogen-like model with a calculated band mass of 0.19 free-electron masses binds it by roughly 0.011 eV. No negative state was found to be stable in the gap (though −1 misses by only 0.01 eV).", "Counting from the valence-band top, the study from r²SCAN's energies, in the same gap, has (+1/−1) at 1.10 eV.", "At a charge of +1, it has 3 S at 2.77 to 2.80 Å, 2 Te at 3.20 to 3.38 Å and 2 Cu at 3.21 to 3.23 Å, where Hg had 3 S at 2.55 to 2.68 Å and 1 Te at 2.72 Å, and lies 0.9 Å off the site."], "on_the_method": {"known_error": "Twenty donors' levels were 0.13 eV from measured ones on average, but the eight deeper than 0.1 eV were 0.3 off and the worst 1.2."}}, "run_times": {"this_property": ["Our DFT code, r²SCAN single point (8 atoms, 60 k-points): 6 s on 4 vCPUs (AMD EPYC 9R45).", "Our DFT code, HSE06 single point with band energies (8 atoms, 80 k-points, bands at 2 k-points): 82 s on 16 vCPUs (Intel Xeon).", "Our DFT code, r²SCAN single point with band energies (8 atoms, 5×5×5 k-mesh, bands at 4 k-points): 12 s on 4 vCPUs (Intel Xeon).", "Our DFT code, r²SCAN DFPT Γ-point phonons, permittivity and Born charges with their ground state (8 atoms, 245 k-points, further k-points of its own for the field's response): 90 s on 16 vCPUs (AMD EPYC).", "pydefect, finite-size charge corrections, 12 runs: 2 to 3 s each on 4 vCPUs, summing to 26 s.", "Its runs, timed or not, include those on the perfect crystal, and the semilocal search for the defect's structures."]}}